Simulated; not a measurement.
{"formula": "GdV6Sn6", "space_group": "P6/mmm", "property": "orbital make-up of the electronic states", "method": {"name": "r²SCAN, with Löwdin's projections of the states", "program": "our DFT code", "known_error": "In our tests on 61 crystals, our DFT code and VASP agreed within 0.05 eV on a centre and 1 point on a share nine times in ten, but another choice of orbitals often changes a share by 10 to 60% of itself, and typically moves a centre by 0.1 eV, or by 0.3 for an early metal's d and 0.7 for a metal's p."}, "notes": ["Our DFT code projects the states on free atoms' orbitals, made orthogonal by Löwdin's method, and our own script averages over energy, so counts and shares are approximate.", "A shell's centre is the mean energy of the middle 80% of its filled states, over all its element's atoms, and its marks are the means around their 10% and 90% points. Its count includes its share of the bonds, so a formally empty shell has one too.", "r²SCAN puts Gd's filled 4f states about 3 eV too high, and its empty ones too low.", "Energies are from the Fermi level, and states are counted down to −12 eV, or −17 for Gd 5d, V 3d, Sn 5s and Sn 5p. A shell may have gaps between its marks, so its centre is a mean and needn't be a level. Weight in a distant band can pull a mark far out, and the centre too.", "Densities of states are of both spins, and are converged to about 5%, except beside narrow peaks and in dips. Those at the Fermi level are averaged over about 0.1 eV, so beside a steep edge they take in its tail.", "The rest of the states lies in shells that aren't named, such as most elements' outer s, or in no orbital, as between the atoms. Most metals' empty p shells aren't projected on, so their neighbours' counts and shares take in part of that weight.", "The d shell of Gd is wide enough to take in part of the neighbours' states, so its weight in the filled states and at the Fermi level can be too high.", "These states are calculated without spin–orbit coupling, which would split Gd 4f and Sn 5p.", "The remaining notes are on the crystal's structure and ground state.", "r²SCAN can give a metal moments that are too large, or that the real one lacks, and can choose the wrong order.", "r²SCAN's large moments on V made several metals' volumes over 5% too large in our tests."], "caution": "The crystal's structure or ground state is in some doubt; see the notes after the results.", "values": {"filled_shells": {"Gd 5d": {"electrons_per_atom": 2.5, "centre_eV": -2.47, "lower_mark_eV": -7.3, "upper_mark_eV": -0.5}, "Gd 4f": {"electrons_per_atom": 7.0, "centre_eV": -5.31, "lower_mark_eV": -5.3, "upper_mark_eV": -5.3}, "V 3d": {"electrons_per_atom": 3.9, "centre_eV": -1.59, "lower_mark_eV": -3.6, "upper_mark_eV": -0.5}, "Sn 5s": {"electrons_per_atom": 1.4, "centre_eV": -7.68, "lower_mark_eV": -9.9, "upper_mark_eV": -3.9}, "Sn 5p": {"electrons_per_atom": 2.9, "centre_eV": -2.96, "lower_mark_eV": -6.5, "upper_mark_eV": -1.0}}, "states_at_the_fermi_level_per_eV_per_atom": 0.45, "mean_states_per_eV_per_atom_in_ranges_from_the_fermi_level": {"−1.5 to 0 eV": 0.92, "−0.3 to 0 eV": 0.45, "0 to 0.3 eV": 0.5, "0 to 1.5 eV": 0.81}, "shares_at_the_fermi_level_percent": {"V 3d": 72, "Sn 5p": 14, "Gd 5d": 8, "Sn 5s": 1, "the rest": 5}, "states_at_the_fermi_level_per_eV_per_atom_of_its_element": {"Gd 5d": 0.48, "Gd 4f": 0.026, "V 3d": 0.7, "Sn 5s": 0.01, "Sn 5p": 0.13}}, "structure": {"cell": {"a": 5.578, "c": 9.249}, "sites": [["Gd", "1a", 0, 0, 0], ["V", "6i", 0.5, 0, 0.2479], ["Sn", "2c", "1/3", "2/3", 0], ["Sn", "2d", "1/3", "2/3", 0.5], ["Sn", "2e", 0, 0, 0.3356]], "relaxed_in": "r²SCAN", "starting_structure": "a calculated one from the Open Quantum Materials Database"}, "ground_state": {"method": "r²SCAN", "program": "our DFT code", "energy_above_hull_meV_per_atom": 0, "magnetic_order": "ferrimagnetic"}, "notes_on_the_results": {"notes": ["Within 1.5 eV of the Fermi level the density of states, per eV and atom and averaged over about 0.1 eV, is highest (1.63) at −1.30 eV. It stays above half of that from −2.23 to −0.78 eV, which reaches beyond those 1.5 eV. Within 1.5 eV of the Fermi level it is lowest (0.43) at −0.10 eV.", "The remaining notes are on the crystal's structure and ground state.", "In its magnetic order, a distortion strains the crystal by up to 0.6%, which is averaged out in the structure that is given."]}, "run_times": {"this_property": ["Our DFT code, r²SCAN single point with density of states (13 atoms, 256 k-points, 1,372-point k-mesh for the density of states, spin-polarised): 1.9 min on 16 vCPUs (AMD EPYC)."]}}